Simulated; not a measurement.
{"formula": "Ba2MnAs2", "space_group": "Ibam", "property": "Bader charges", "method": {"name": "r²SCAN+rVV10, with Bader's analysis of the density", "program": "our DFT code", "known_error": "In our tests on over 100 crystals, our DFT code's and VASP's mean charges of an element differed by 0.01 e in the median, and by about 0.3 e at most, in perchlorates, where our DFT code's match a calculation with all the electrons."}, "notes": ["A Bader charge is not an oxidation state: in a salt it's usually smaller, and in an alloy it also counts how the atoms share the space.", "Our own script averages the atoms' charges, and gives any maximum of the density on a bond between two like atoms of a non-metal or metalloid to those atoms.", "The remaining notes are on the crystal's structure and ground state.", "Without a U, the gap in r²SCAN+rVV10 of a compound with moments on an open d shell can be several times too narrow.", "r²SCAN+rVV10 can choose the wrong magnetic order, or give one to a crystal that really has none."], "structure": {"cell": {"a": 6.999, "b": 13.451, "c": 6.474}, "sites": [["Ba", "8j", 0.1846, 0.3579, 0], ["Mn", "4a", 0, 0, 0.25], ["As", "8j", 0.2025, 0.1069, 0]], "relaxed_in": "r²SCAN+rVV10", "starting_structure": "a calculated one from the Alexandria database"}, "values": {"mean_charges_e": {"Ba": 1.29, "Mn": 0.74, "As": -1.66}, "mean_basin_volumes_Å3": {"Ba": 29.6, "Mn": 14.2, "As": 39.4}}, "ground_state": {"method": "r²SCAN+rVV10", "program": "our DFT code", "energy_above_hull_meV_per_atom": 0, "magnetic_order": "antiferromagnetic"}, "run_times": {"this_property": ["Our DFT code, r²SCAN+rVV10 single point with Bader charges (20 atoms, 72 k-points, spin-polarised): 37 s on 16 vCPUs (AMD EPYC)."]}}